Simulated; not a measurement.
{"property": "capture of carriers at a defect's level", "host": "α-quartz SiO₂", "formula": "SiO2", "space_group": "P3_221", "defect": "Au on a site of Si", "symbol": "Au_Si", "level": "(-1/-2)", "series": ["Capture at the levels of Au_Si in α-quartz SiO₂", "Capture at the (-1/-2) level of Au_Si in α-quartz SiO₂, alone and with a neighbouring defect", "Capture at the (-1/-2) level of defects on a site of Si in α-quartz SiO₂", "Capture at the (-1/-2) level of Au on a cation's site, in several hosts"], "method": "Every value is calculated by DFT, and not measured, in our plane-wave PAW DFT code. Each is under its method's name: the screened hybrid HSE06; DD-r²SCAN, which is r²SCAN with a share of 1/ε∞ = 0.417 of unscreened exact exchange; the middle-range hybrid HISS; or plain r²SCAN, whose gap is too narrow. The cell has 144 sites, on r²SCAN's lattice, with one mean-value k-point and smooth cutoffs centred on 510 eV (HSE06 and HISS) and 540 eV (DD-r²SCAN and r²SCAN). Each charge's start came from a search of many sites, shapes and spins in r²SCAN and HSE06. HSE06 relaxed those starts. To find two states that a downhill path joins, one charge's structure is then given the other charge and relaxed. Each method relaxed both states at those spins, and followed each along the line through the minima, with closed shells kept unpolarised. Lower electronic states were searched for at both minima's structures, and not at the other points. The points take a looser SCF tolerance than the default, which moved a test's energy by under 0.2 meV. Where the carrier leaves its orbital on the defect, the difference of the two curves is extended as a straight line. Levels have Kumagai and Oba's correction (Phys. Rev. B 89, 195205), and count from that method's own band edges. The ions beyond the cell are added, as a second vibration that a point charge displaces, to the relaxation energies, Huang–Rhys factors, light, barriers and cross-sections. Cross-sections follow Alkauskas, Yan and Van de Walle (Phys. Rev. B 90, 075202), on each method's anharmonic curves. All take HSE06's electron–phonon coupling with the bands within 26 meV of the edge, uncorrected for the cell's charge, and a point charge's Sommerfeld factor at HSE06's harmonic mean mass. That analysis is by our own code. There is no spin–orbit coupling, dispersion term, vibrational entropy or narrowing of the gap by vibrations.", "lab_check": {"result": "This kind missed most of the marks that were set before it was compared with measurements. Only its levels passed. The figures are HSE06's, mostly for Si, Ge and GaN, and no gate oxide or silicon nitride was checked.", "levels": "Passed in HSE06 and DD-r²SCAN, and missed in the other two. 55 of 57 were found, and missed by 0.13 eV on average (10% of the gap), and by up to 0.67. DD-r²SCAN's missed by 0.13, HISS's by 0.18 and r²SCAN's by 0.28. Differences within a host missed by 0.14 eV, which is 90% of their mean size, though those over 0.2 eV had the right sign in 93% of pairs. The only three in oxides (Ga₂O₃ and ZnO) were all about 0.4 eV too shallow (34 to 71% of their depth). HSE06's gaps of GaN and AlN are 8% too narrow, and the other hybrids' 5 to 16% too wide. Oxides' gaps may be further off.", "relaxation_energies": "Missed. 20 were too large by 0.17 eV on average (53% of the measured mean), as an offset and not a factor, and the other hybrids' were larger still. In GaN about 0.07 eV of that comes from how the measured ones are defined. Changes within a host were good to 28%, and those over 0.1 eV had the right sign in 96% of pairs. Ten phonon energies were 37% too low, largely as they leave out the ions beyond the cell.", "light": "Missed. All 16 energies were too low, by 0.45 eV on average (17%; DD-r²SCAN's missed by 12% and HISS's by 11%) and by up to 1.3 in ZnO, though changes over 0.2 eV within a host all had the right sign. Ten widths in GaN were within 11% on average, but their order was unreliable.", "cross_sections": "Missed badly. 30 of 44 got a value. The 16 that release under three times their relaxation energy were off by a median factor of 10, and by up to 10⁵. The other 14 were off by a median factor of about 6,000, and by up to 10¹⁰ or more, nearly all too low, as were all 7 at attractive centres.", "barriers": "Missed. The cross-sections' own had a value for only 11, which missed by 0.02 eV on average, or as much as their size. Of the 16 classical barriers on the curves, 8 were under 0.1 eV, and the rest were 0.12 to 2.3 eV. So a high barrier or a small cross-section here doesn't show that the real capture is slow."}, "known_error": "A random sample, of 69 levels of 25 defects, was repeated in HSE06 in a cell about twice as large, at one k-point. In gaps over 2 eV the levels moved by 0.3% of the gap on average, the relaxation energies by 1.5% of their mean and the barriers by 5% of theirs. In narrower gaps those were 1.3%, 7% and 27%, the last mostly in a few cases. Cross-sections typically moved under twofold, but at worst by over 10⁵ (in Ge). By the later, fuller set of those repeats, about one in nine distances between the minima, and one in seven Huang–Rhys factors, moved by 10% or more. Searching 26 crossings in all coordinates changed their barriers by about 20% of their mean, and lowered 5 by over 0.1 eV. In a small cell, VASP's HSE06 repeated 172 sums of the two relaxation energies to 0.3% of their mean in the wider gaps, and to 0.5% in the narrower. In one more it ended in another electronic state, and was 55% higher. A barrier that rests on an extended curve is rough. Searching 47 defects again, with three times the random moves, found a state that was over 0.1 eV lower at 5 of their 154 stable charges (3%), all in oxides.", "definitions": "Q is the mass-weighted distance along the straight line from the higher charge's minimum (x = 0) to the lower's (x = 1). A charge's relaxation energy is its energy at the other's structure above its own minimum. Its phonon energy is from the cell's curvature along Q about that minimum, and its Huang–Rhys factor counts the phonons in its relaxation. A barrier on the curves is the least classical energy at which the two states meet, with the carrier at its band's edge. Tunnelling or a crossing off the line can make a real activation energy far lower, and a repulsive centre's field adds to it. Marcus's is (released − λ)²/4λ, for the mean relaxation energy λ, where the two are within twofold. A capture is inverted if it releases more than the final charge's relaxation energy. Light's energies are vertical ones, between the level and that band's edge. They're given where they lie in the gap and both charges keep the carrier on the defect, and don't show that it glows. A width is at half height, for a Gaussian. It takes one vibration along the line for all those in the cell, and so is narrower than they would give wherever soft and stiff ones both take part. A cross-section is for direct capture by many phonons alone, into one final structure, and is the coefficient over √(3kT/m), with the density-of-states mass. It leaves out capture through excited or hydrogen-like states, other vibrations, Auger capture and light, so a real one can be far larger. The carrier is taken to be in its band, though many oxides trap holes by themselves. A host's atom between the sites, with an empty site beside it, has sometimes just swung aside by about 1 Å, with its bonds whole. A small v is a vacancy.", "notes_with_values_in_HSE06_unless_they_name_another_method": ["Some of these results are doubtful; see the notes after them."], "band_gap_eV": {"HSE06": 7.82, "DD-r²SCAN": 10.58, "HISS": 8.97, "r²SCAN": 6.61}, "level_above_valence_band_eV": {"HSE06": 5.94, "DD-r²SCAN": 7.66, "HISS": 6.77, "r²SCAN": 4.96}, "distance_between_the_minima_u½Å": {"HSE06": 16.86, "DD-r²SCAN": 17.47, "HISS": 17.23, "r²SCAN": 17.25}, "longest_move_of_an_atom_Å": {"HSE06": 1.47, "DD-r²SCAN": 1.36, "HISS": 1.38, "r²SCAN": 1.53}, "part_of_each_relaxation_energy_from_ions_beyond_the_cell_eV": 0.33, "states": [{"charge": -1, "net_spin_μB": 0, "structure_in_HSE06": "One O lies between the sites, with 1 Si at 1.59 Å and 1 Au at 1.93 Å. One Au lies on a 4-fold site of Si, with 4 O at 1.92 to 1.94 Å. A 2-fold site of O is empty, 1.45 Å from the O and 1.65 Å from the Au. Those two atoms are 1.93 Å apart.", "relaxation_energy_eV": {"HSE06": 1.99, "DD-r²SCAN": 2.41, "HISS": 2.31, "r²SCAN": 1.71}, "phonon_energy_meV": {"HSE06": 19, "DD-r²SCAN": 19, "HISS": 19, "r²SCAN": 19}, "Huang_Rhys_factor": {"HSE06": 88.0, "DD-r²SCAN": 110.0, "HISS": 110.0, "r²SCAN": 74.0}}, {"charge": -2, "net_spin_μB": 1, "structure_in_HSE06": "One Au lies 0.74 Å from a 4-fold site of Si, with 4 O at 1.97 to 2.39 Å.", "relaxation_energy_eV": {"HSE06": 2.2, "DD-r²SCAN": 2.38, "HISS": 2.37, "r²SCAN": 2.16}, "phonon_energy_meV": {"HSE06": 18, "DD-r²SCAN": 18, "HISS": 18, "r²SCAN": 18}, "Huang_Rhys_factor": {"HSE06": 100.0, "DD-r²SCAN": 110.0, "HISS": 110.0, "r²SCAN": 100.0}}], "electron_capture": {"reaction": "Au_Si(-1) + e⁻ → Au_Si(-2)", "centre": "repulsive", "energy_released_eV": {"HSE06": 1.88, "DD-r²SCAN": 2.92, "HISS": 2.2, "r²SCAN": 1.65}, "barrier_on_the_curves_eV": {"HSE06": 0.08, "DD-r²SCAN": "not found, as the level stops moving", "HISS": 0.02}, "Marcus's_barrier_eV": {"HSE06": 0.01, "DD-r²SCAN": 0.03, "HISS": 0.0, "r²SCAN": 0.01}, "emitted_light_eV": {"DD-r²SCAN": 0.55}, "absorbed_light_that_frees_the_carrier_eV": {"HSE06": 3.87, "DD-r²SCAN": 5.33, "HISS": 4.51, "r²SCAN": 3.36}, "doubts_on_the_cross_section": "The coupling along the line is very weak, as it is where symmetry forbids it, so other vibrations, or a band just past the edge, may carry the capture. A point charge overstates the repulsion of so heavy or weakly screened a carrier.", "direct_multiphonon_cross_section_at_300_K_cm²": {"HSE06": 8.6e-21, "r²SCAN": 2.7e-23}, "in_HSE06": {"coupling_eV_per_u½Å": 0.002, "coupling_taken_at": "Au_Si(-2)", "Sommerfeld_factor_at_300_K": 3.5e-05, "coefficient_at_300_K_cm³_per_s": 1.4e-13, "cross_section_cm²": {"150 K": 3.4e-22, "450 K": 4.1e-20}, "its_activation_energy_near_300_K_eV": 0.11}}, "hole_capture": {"reaction": "Au_Si(-2) + h⁺ → Au_Si(-1)", "centre": "attractive", "energy_released_eV": {"HSE06": 5.94, "DD-r²SCAN": 7.66, "HISS": 6.77, "r²SCAN": 4.96}, "barrier_on_the_curves_eV": {"HSE06": "over 2.5", "DD-r²SCAN": "over 2.5", "HISS": "over 2.5", "r²SCAN": "over 2.5"}, "Marcus's_barrier_eV": {"HSE06": 1.77, "DD-r²SCAN": "over 2.5", "HISS": 2.1, "r²SCAN": 1.18}, "emitted_light_eV": {"HSE06": 3.95, "DD-r²SCAN": 5.25, "HISS": 4.46, "r²SCAN": 3.24}, "its_width_at_0_K_eV": {"HSE06": 0.5, "DD-r²SCAN": 0.51, "HISS": 0.51, "r²SCAN": 0.49}, "absorbed_light_that_frees_the_carrier_eV": {"DD-r²SCAN": 10.03}, "doubts_on_the_cross_section": "An attractive centre often captures much faster through its hydrogen-like states.", "direct_multiphonon_cross_section_at_300_K_cm²": {"HSE06": "under 1e-24", "r²SCAN": "under 1e-24"}, "in_HSE06": {"coupling_eV_per_u½Å": 0.0031, "coupling_taken_at": "Au_Si(-2)", "Sommerfeld_factor_at_300_K": 130.0}}, "agreement_between_methods": {"the_level_lies": {"in the gap's upper half": "HSE06, DD-r²SCAN, HISS and r²SCAN"}, "the_lower_barrier_on_the_curves_is": {"the electron's": "HSE06, HISS and r²SCAN"}, "the_electron's_capture_is": {"not inverted": "HSE06, HISS and r²SCAN", "inverted": "DD-r²SCAN"}, "the_hole's_capture_is": {"inverted": "HSE06, DD-r²SCAN, HISS and r²SCAN"}, "range_of_λ_among_the_hybrids_as_percent_of_its_mean": 13}, "atoms_in_HSE06": {"orbital_that_takes_the_carrier": "By Löwdin's projections at x = 0.5 and one k-point, which can make like atoms differ, it has 52% on Au1 (mostly d), 14% on O4 (mostly p), 11% on O3 (mostly p), 8% on O2 (mostly p) and 8% on O1 (mostly p), and 0% on the half of the atoms that is furthest from the defect.", "bonds_and_near_distances_that_change_most_Å_from_-1_to_-2": ["Au1–O3 1.929 → 2.389", "O4–Au1 1.938 → 2.219", "Si2–O3 1.592 → 1.545", "O1–Au1 1.927 → 1.968", "O2–Au1 1.925 → 1.965", "O5–Si2 1.615 → 1.650"], "columns": "atom | place at x = 0, in Å from the defect's middle | move to x = 1, in Å | moments at x = 0 and 1, in μB | Bader charges likewise", "nearest_atoms": ["O1 | 0.40 -0.79 0.45 | 0.82 0.98 -0.72 | 0.00 0.05 | -1.38 -1.44", "Au1 | -0.97 0.21 -0.47 | 0.41 0.71 -0.19 | 0.00 0.61 | 1.39 1.00", "Si1 | 1.59 -0.29 1.37 | 0.17 0.19 -0.20 | 0.00 0.01 | 3.33 3.33", "O2 | -2.16 1.53 -1.20 | 0.00 0.48 0.20 | 0.00 0.05 | -1.40 -1.43", "O3 | -1.84 0.46 1.23 | 0.07 -0.76 -0.25 | 0.00 0.06 | -1.36 -1.54", "O4 | -0.32 -0.35 -2.21 | -0.69 -0.36 0.12 | 0.00 0.14 | -1.37 -1.46", "Si2 | -3.42 0.32 1.43 | 0.15 -0.34 -0.14 | 0.00 0.00 | 3.33 3.31", "O5 | -4.38 0.64 0.17 | 0.06 -0.24 -0.08 | 0.00 0.00 | -1.68 -1.68"]}, "curves_in_HSE06": {"columns": "x | Q in u½Å | the cell's energy in eV above its own minimum, of Au_Si(-1) | of Au_Si(-2). Brackets mark a point that the curve leaves out, as one charge's electrons are changing their state there or before it, and a dash one that wasn't obtained.", "points": ["-0.39 | -6.58 | 2.602 | 3.498", "-0.29 | -4.92 | 1.408 | 2.699", "-0.20 | -3.34 | 0.617 | 2.209", "-0.11 | -1.91 | 0.190 | 1.964", "0.00 | 0.00 | 0.000 | 1.866", "0.10 | 1.69 | 0.118 | 1.912", "0.20 | 3.37 | 0.402 | 1.982", "0.30 | 5.06 | 0.746 | 1.986", "0.40 | 6.74 | 1.052 | 1.865", "0.50 | 8.43 | 1.259 | 1.605", "0.60 | 10.12 | 1.350 | 1.232", "0.70 | 11.80 | 1.360 | 0.806", "0.80 | 13.49 | 1.359 | 0.404", "0.90 | 15.17 | 1.432 | 0.111", "1.00 | 16.86 | 1.656 | 0.000", "1.11 | 18.79 | 2.168 | 0.167", "1.22 | 20.49 | 2.884 | 0.613", "1.32 | 22.27 | 3.927 | 1.407", "1.43 | 24.14 | 5.343 | 2.603"]}, "host_crystal": {"primitive_cell_Å": ["4.9192 0.0000 0.0000", "-2.4596 4.2602 0.0000", "0.0000 0.0000 5.4160"], "supercell_matrix": [[-2, 1, 0], [-2, -3, 0], [2, 1, 2]], "nearest_image_Å": 13, "means_over_directions_in_r²SCAN": {"optical_permittivity": 2.4, "static_permittivity": 4.5, "mean_longitudinal_optical_phonon_meV": 124}, "masses_of_one_band_and_valley_in_HSE06": {"electron": {"density_of_states": 0.49, "harmonic_mean": 0.49}, "hole": {"density_of_states": 4.2, "harmonic_mean": 3.0}}}, "notes_on_the_results": {"notes_with_values_in_HSE06_unless_they_name_another_method": ["At the other charge's structure Au_Si(-1) has a lower electronic state than the one whose values are given: by 0.09 eV in HSE06 (net spin 0 μB), 0.19 eV in DD-r²SCAN (net spin 0 μB), 0.10 eV in HISS (net spin 0 μB) and 0.09 eV in r²SCAN (net spin 0 μB).", "When the lowest Au_Si(-1) was given an electron, it relaxed to a state 0.06 eV above the lowest Au_Si(-2).", "In HSE06, DD-r²SCAN, HISS and r²SCAN a curve has a hump between the minima, so the straight line is a poor path, and its barriers, phonon energies and cross-sections may be far off.", "In DD-r²SCAN and HISS an atom ended over 0.25 Å from its start, so the values are for another structure than HSE06's.", "In DD-r²SCAN the level stops moving along the line before it reaches the conduction band. An excited state, which an extended curve may follow, or other motions could still take it there, so this doesn't show that electrons are captured slowly.", "In r²SCAN the bound on the hole's barrier holds only on this straight line. Two parabolas with the mean relaxation energy would cross at under half that height, so a bent path may be far lower.", "A level that involves a strongly relaxed state can depend on the cell. "]}, "run_times": ["HSE06 relaxation and search for lower electronic states in our DFT code, 4 runs (144 atoms): 21 to 31 s each on one H100.", "HSE06 in our DFT code: both charges' relaxations, the points of both curves, and the searches for lower electronic states (144 atoms): 175 s on one H100.", "HSE06 relaxation of the perfect supercell, and band edges in the primitive cell, in our DFT code (144 atoms): 15 s on one H200.", "HSE06 electron–phonon couplings with the band edges in our DFT code (144 atoms): 81 s on one H100.", "DD-r²SCAN in our DFT code: both charges' relaxations, the points of both curves, and the searches for lower electronic states (144 atoms): 271 s on one H100.", "DD-r²SCAN relaxation of the perfect supercell, and band edges in the primitive cell, in our DFT code (144 atoms): 14 s on one H200.", "HISS in our DFT code: both charges' relaxations, the points of both curves, and the searches for lower electronic states (144 atoms): 247 s on one H100.", "HISS relaxation of the perfect supercell, and band edges in the primitive cell, in our DFT code (144 atoms): 24 s on one H200.", "r²SCAN in our DFT code: both charges' relaxations, the points of both curves, and the searches for lower electronic states (144 atoms): 769 s on 32 vCPUs (AMD EPYC 9755).", "r²SCAN relaxation of the perfect supercell, and band edges in the primitive cell, in our DFT code (144 atoms): 10 s on 32 vCPUs (AMD EPYC)."]}